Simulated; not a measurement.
{"formula": "B2S2O9", "space_group": "C2", "property": "lattice thermal conductivity", "of": {"temperature_K": 300}, "method": {"name": "the phonons' Boltzmann equation with three-phonon, four-phonon and isotope scattering, and wave-like tunnelling between branches, on forces from r²SCAN+rVV10", "program": "The DFT code, phono3py 4.13 and FourPhonon 1.3, with our own scripts for the force constants", "known_error": "In our test of r²SCAN+rVV10 near 300 K on 14 crystals of layers or chains, and none of molecules, it was typically a factor of 1.4 from the measured value, and mostly too high."}, "notes": ["The crystal is taken as perfectly ordered, and any mixing of its elements on one kind of site, as in a solid solution, would usually lower the conductivity, and greatly if their masses differ widely.", "The conductivity is a mean over directions, for the perfect lattice as it is at 0 K, whether or not that survives to this temperature.", "The force constants were fitted to the forces in 142 randomly displaced supercells, with Born charges found by perturbation theory with r²SCAN.", "Across weak bonds the value is the least sure: in three layered crystals, other random supercells moved it by 11 to 24%, and the ratio of the best direction to the worst by up to 37%.", "The strongest bonds set the cubic forces' share, which says little of a loosely held atom.", "The carriers' medians are weighted by the heat that each mode carries, and that of the free path needn't be the product of the other two. These medians follow whichever modes still carry the heat, so more scattering can raise them.", "The carriers' speed along a direction is only its part that way, and the figures that name no direction are of the mean.", "Branches are counted from the lowest at each wavevector.", "The phonons' mesh has 550 wavevectors, and a listed mode's share of the heat is that of all its equivalent wavevectors together. The modes nearest Γ also stand for the longer waves that the mesh misses, so their shares, and those of the lowest frequencies, depend on the mesh.", "Tunnelling between branches is in the conductivity, and is left out of the shares of the heat and of the medians.", "The grains' walls are taken to scatter every phonon. The values by axis within one grain have the bulk crystal's tunnelling.", "An element's sites are numbered in the order in which the structure lists them.", "Wavevectors q are in the reciprocal axes of the conventional cell.", "The remaining notes are on the crystal's structure and ground state.", "The gap in r²SCAN+rVV10 is typically 20 to 30% too narrow, by our tests."], "structure": {"cell": {"a": 7.769, "b": 4.151, "c": 8.459, "beta": 95.16}, "sites": [["B", "4c", 0.0019, 0, 0.8536], ["S", "4c", 0.1679, 0.4986, 0.7291], ["O", "2a", 0, 0.8552, 0], ["O", "4c", 0.0361, 0.7659, 0.7253], ["O", "4c", 0.1321, 0.2671, 0.8615], ["O", "4c", 0.166, 0.1614, 0.208], ["O", "4c", 0.1685, 0.3501, 0.5798]], "relaxed_in": "r²SCAN+rVV10", "starting_structure": "a calculated one from the Materials Project"}, "values": {"conductivity_W_per_m_K": 12, "conductivity_by_axis_W_per_m_K": {"a": 17, "b": 16, "c": 2.8}, "isotopically_pure_conductivity_W_per_m_K": 12, "conductivity_in_100_nm_grains_W_per_m_K": 9.1, "conductivity_by_axis_within_one_100_nm_grain_W_per_m_K": {"a": 12, "b": 13, "c": 2.3}, "frequency_below_which_heat_is_carried_in_100_nm_grains_cm-1": {"50%": 136, "90%": 407}, "percent_of_heat_by_the_lowest_three_branches_in_100_nm_grains": 47, "lattice_thermal_diffusivity_mm2_per_s": 5.7, "isochoric_heat_capacity_MJ_per_m3_K": 2.12, "heat_carriers": {"median_free_path_nm": 20, "median_speed_km_per_s": 3.4, "median_lifetime_ps": 5.6, "percent_of_heat_capacity_that_carries_half_the_heat": 4.6}, "heat_carriers_along_the_best_direction": {"median_speed_km_per_s": 3.0, "median_lifetime_ps": 6.2, "percent_of_heat_capacity_that_carries_half_the_heat": 2.3}, "heat_carriers_along_the_worst_direction": {"median_speed_km_per_s": 1.4, "median_lifetime_ps": 6.0, "percent_of_heat_capacity_that_carries_half_the_heat": 2.1}, "frequency_below_which_heat_is_carried_cm-1": {"50%": 119, "90%": 359}, "percent_of_heat_by_frequency_cm-1": {"0 to 100": 42, "100 to 200": 31, "200 to 300": 12, "300 to 400": 7, "400 to 500": 3, "500 to 600": 3, "over 600": 2}, "percent_of_heat_by_branch": {"1": 15, "2": 21, "3": 19, "4": 7, "5": 10, "6": 6, "7 to 39": 23}, "modes_that_carry_the_most_heat": [{"branch": 3, "at": "q = (1/5, 0, 0)", "equivalent_wavevectors": 2, "frequency_cm-1": 68, "speed_km_per_s": 7.4, "lifetime_ps": 21, "percent_of_heat": 2.2}, {"branch": 3, "at": "q = (0, 1/11, 0)", "equivalent_wavevectors": 2, "frequency_cm-1": 51, "speed_km_per_s": 6.8, "lifetime_ps": 23, "percent_of_heat": 1.8}, {"branch": 3, "at": "q = (1/5, 1/11, 0)", "equivalent_wavevectors": 4, "frequency_cm-1": 83, "speed_km_per_s": 6.6, "lifetime_ps": 12, "percent_of_heat": 1.7}, {"branch": 2, "at": "q = (0, 1/11, 1/5)", "equivalent_wavevectors": 4, "frequency_cm-1": 40, "speed_km_per_s": 4.8, "lifetime_ps": 23, "percent_of_heat": 1.6}, {"branch": 2, "at": "q = (1/5, 0, 0)", "equivalent_wavevectors": 2, "frequency_cm-1": 41, "speed_km_per_s": 4.8, "lifetime_ps": 31, "percent_of_heat": 1.5}, {"branch": 2, "at": "q = (1/5, 1/11, −1/5)", "equivalent_wavevectors": 4, "frequency_cm-1": 56, "speed_km_per_s": 4.5, "lifetime_ps": 22, "percent_of_heat": 1.3}, {"branch": 3, "at": "q = (0, 1/11, 1/5)", "equivalent_wavevectors": 4, "frequency_cm-1": 62, "speed_km_per_s": 6.5, "lifetime_ps": 9.0, "percent_of_heat": 1.2}, {"branch": 1, "at": "q = (1/5, 1/11, 0)", "equivalent_wavevectors": 4, "frequency_cm-1": 36, "speed_km_per_s": 3.2, "lifetime_ps": 31, "percent_of_heat": 1.0}], "heat_capacity_weighted_anharmonic_linewidth_percent_of_frequency": 0.87, "cubic_forces_at_classical_thermal_displacements_percent_of_harmonic": 12, "four_phonon_percent_of_heat_carrying_phonons_scattering": 13, "tunnelling_percent_of_conductivity": 2}, "ground_state": {"method": "r²SCAN+rVV10", "program": "dft", "energy_above_hull_meV_per_atom": 0, "magnetic_order": "none"}, "notes_on_the_results": {"notes": ["The conductivity would be 17% higher without four-phonon scattering, and 5% lower in the relaxation-time approximation.", "Our own correction for the longest sound waves, which phono3py's mesh samples poorly, gives 9% of the conductivity.", "By the fitted force constants, the lowest optical mode at Γ is 102 cm⁻¹, moving the atoms mostly along a, with 63% of its kinetic energy on O (21% on O4 and 18% on O3) and 29% on S; and the lowest mode of the waves that double the cell, at q = (0, 0, 1/2), is 43 cm⁻¹, moving the atoms mostly along b, with 62% of its kinetic energy on O (16% on O3 and 15% on O2), 27% on S and 10% on B.", "A separate calculation of its harmonic spectrum, by frozen waves, found no imaginary mode at its own wavevectors."]}, "run_times": {"this_property": ["Drawing of randomly displaced supercells: 2 s on 4 vCPUs (AMD EPYC).", "r²SCAN+rVV10 single point, 120 runs: from 5 s (39 atoms, 12 k-points) to 12 s (65 atoms, 2×2×2 k-mesh) on 16 vCPUs (AMD EPYC), summing to 16 min.", "r²SCAN+rVV10 single point, 26 runs: from 9 s (39 atoms, 2×2×2 k-mesh) to 20 s (52 atoms, 6 k-points) on 4 vCPUs (AMD EPYC), summing to 6.1 min.", "r²SCAN DFPT permittivity and Born charges with their ground state (13 atoms, 72 k-points, further k-points of its own for the field's response): 12 s on 16 vCPUs (AMD EPYC).", "phono3py and FourPhonon, phonon Boltzmann transport with three-phonon scattering and randomly sampled four-phonon processes, after a fit of force constants to given forces (13 atoms, 550 three-phonon q-points): 6.3 min on 16 vCPUs (AMD EPYC).", "Together these used 6.3 vCPU-hours."]}}